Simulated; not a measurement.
{"material": "P6/mmm YGa₂(0001) on C2/m CuAl(001)", "family": "joints between two conductors", "design": {"substrate": "CuAl", "film": "YGa2", "fit": 1}, "method": "One abrupt interface between two stoichiometric slabs in vacuum, at 0 K, with the film strained to the substrate. Indices are on the axes of each space group's standard setting. Each crystal was relaxed beforehand in r²SCAN+rVV10 in VASP. The learned potential PET-MAD ranked its faces and endings, and with D3 chose the arrangement, and but for magnetic metals and some other magnets set the film's thinning and inner displacements and each slab's far face, which DFT holds as they are. r²SCAN+rVV10 in our DFT code (PAW, 480 eV, dipole correction) relaxed up to 6 Å on each side of the interface, and the same atoms of each slab alone, for up to three pairs of endings. The values are those of the pair with the highest work of separation less the cost of its two cuts, which is the potential's less what the bare slabs gain in DFT.", "check_against_measurements": {"summary": "The works were compared with published values for 30 pairs. The 6 pairs of solid elements, whose values rest on estimated surface energies, were 0.27 J/m² off (root mean square), but the 24 of a metal on a carbide, nitride or boride, mostly measured as liquid drops and then raised by 28% (the median by which the solid metals' calculated surface energies exceed their liquids' measured surface tensions), were 1.3 J/m² too high on average, and their differences hardly beat predicting none (1.15 against 1.26 J/m²). The work functions of 41 faces, nearly all of elements, were 0.31 eV off, and 0.11 eV too low on average. Works between other compounds, and the distance, are unchecked. About a fifth of the library was added after this comparison: most of its magnets, ordered alloys and semimetals, every crystal of over 24 atoms, and those with Pr, Nd or a noble gas.", "properties": {"work of separation": {"bar": "missed, with an error in a change of 1.18 J/m², against a bar of 0.45 and 1.44 for predicting no change", "least_change_taken_as_resolved": "1.45 J/m²"}, "contact potential": {"bar": "missed, with an error in a change of 0.41 eV, against a bar of 0.30 and 0.82 for predicting no change", "least_change_taken_as_resolved": "0.45 eV"}}}, "warnings": ["Nothing tests how far the two crystals would react in time, or whether this interface could be grown. Other faces, endings or oxygen contents can give very different values."], "caution": "Some of these results are doubtful; see the notes after them.", "substrate": {"formula": "CuAl", "space_group": "C2/m", "lattice_lengths_A": [11.932, 4.062, 6.834], "face": "(001)", "cells_in_the_ending": 1, "outer_planes_before_relaxing": "Cu₂, Al₂ at 1.4 Å, Al at 1.7 Å, Cu₂ at 3.0 Å", "on_the_relaxed_bare_face": "each element's outermost atom lies at a depth of 0.0 Å for Al and 0.1 Å for Cu", "bare_work_function_eV": 4.37}, "film": {"formula": "YGa2", "space_group": "P6/mmm", "lattice_lengths_A": [4.164, 4.164, 4.111], "face": "(0001)", "cells_in_the_ending": 1, "outer_planes_before_relaxing": "Y, Ga₂ at 2.1 Å", "on_the_relaxed_bare_face": "each element's outermost atom lies at a depth of 0.0 Å for Y and 2.0 Å for Ga", "note": "The lattice lengths are the unstrained crystal's, and the bare levels the strained film's.", "bare_work_function_eV": 3.8}, "fit": "5 cells of YGa₂(0001) on 3 of CuAl(001), with [11-20] along [010], in 72.7 Å² and 135 atoms; the film is strained by −0.7% and −2.4% in the plane and +1.8% along its normal", "values": {"work_of_separation_J_per_m2": 2.92, "shortest_distance_across_A": 2.59, "contact_potential_eV": -0.57}, "standard_errors": {}, "definitions": {"work_of_separation_J_per_m2": "The energy to part the interface into two relaxed slabs, with the film still strained.", "shortest_distance_across_A": "The shortest distance between an atom of the substrate and one of the film.", "contact_potential_eV": "The film's work function less the substrate's, on the bare faces that join."}, "search": ["the learned potential PET-MAD, with D3's dispersion, relaxed 48 placings of 6 pairs of endings, and has a work of separation of 3.12 J/m² for this one", "CuAl ends, before relaxing and in one cell of its face, in Cu₂, Al₂ at 1.4 Å, Al at 1.7 Å, Cu₂ at 3.0 Å", "YGa₂ ends, before relaxing and in one cell of its face, in Y, Ga₂ at 2.1 Å"], "other_endings": ["in the same DFT with CuAl ending in Cu₂, CuAl₂ at 1.3 Å, Cu₂ at 2.7 Å, which ranks 0.31 J/m² behind: contact potential −0.98 eV and work of separation 2.74 J/m², with a bare work function of 4.78 eV for CuAl and Y–Cu nearest across (its joined cell's furthest atom, of Ga, moved 0.81 Å)", "in the same DFT with CuAl ending in CuAl₂, Cu₂ at 1.3 Å, Al₂ at 2.7 Å, which ranks 0.41 J/m² behind: contact potential −0.21 eV and work of separation 2.52 J/m², with a bare work function of 4.02 eV for CuAl and Y–Cu nearest across (its joined cell's furthest atom, of Al, moved 1.11 Å)"], "bonding": "shortest distance across 2.59 Å (Y–Cu, the film's atom first); contacts within 1.17 times their covalent radii and 0.7 Å of both atoms' shortest: Y–Cu 24.8 per nm² at 2.59–3.49 Å, Ga–Cu 1.4 per nm² at 2.60 Å, Y–Al 17.9 per nm² at 3.06–3.35 Å", "structure": {"cell_A": [[4.062, 0.0, 0.0], [-2.031, 17.898, 0.0], [0.0, 0.0, 40.32]], "symbols": "Al Cu Al Cu Cu Al Al Al Cu Cu Al Cu Al Cu Cu Al Al Al Cu Cu Al Cu Al Cu Cu Al Al Al Cu Cu Al Cu Al Cu Cu Al Al Al Cu Cu Al Cu Al Cu Cu Al Al Al Cu Cu Al Cu Al Cu Cu Al Al Al Cu Cu Al Cu Al Cu Cu Al Al Al Cu Cu Al Cu Al Cu Cu Al Al Al Cu Cu Al Cu Al Cu Cu Al Al Al Cu Cu Ga Ga Y Ga Ga Y Ga Ga Y Ga Ga Y Ga Ga Y Ga Ga Y Ga Ga Y Ga Ga Y Ga Ga Y Ga Ga Y Ga Ga Y Ga Ga Y Ga Ga Y Ga Ga Y Ga Ga Y", "substrate_atoms": 90, "positions_from_the_learned_potential_A": [[2.02, 13.62, 6.65], [-0.01, 12.22, 6.66], [-0.01, 16.81, 6.8], [-0.0, 14.43, 7.8], [2.03, 15.97, 7.85], [-0.0, 12.12, 9.14], [2.03, 14.14, 9.39], [-0.0, 16.11, 9.63], [2.03, 12.26, 10.85], [-0.0, 13.87, 10.88], [2.03, 17.5, 12.14], [0.0, 16.06, 12.16], [2.03, 14.62, 12.19], [2.03, 12.28, 13.44], [-0.0, 13.92, 13.51], [-0.0, 16.0, 14.75], [-0.0, 12.04, 14.97], [2.03, 14.05, 15.18], [2.03, 16.14, 16.43], [-0.0, 17.77, 16.5], [0.0, 15.38, 17.67], [2.03, 13.96, 17.75], [0.0, 12.52, 17.82], [2.03, 16.17, 18.95], [0.0, 17.79, 18.97], [2.03, 13.89, 20.34], [0.0, 15.95, 20.45], [0.0, 12.08, 20.66], [0.0, 14.13, 21.95], [2.03, 15.91, 21.61], [2.02, 1.69, 6.65], [-0.01, 0.29, 6.66], [-0.01, 4.88, 6.8], [-0.0, 2.49, 7.8], [2.03, 4.04, 7.85], [-0.0, 0.19, 9.14], [2.03, 2.21, 9.39], [-0.0, 4.18, 9.63], [2.03, 0.32, 10.85], [-0.0, 1.93, 10.88], [2.03, 5.57, 12.14], [-0.0, 4.13, 12.16], [2.03, 2.68, 12.19], [2.03, 0.35, 13.44], [-0.0, 1.99, 13.51], [-0.0, 4.07, 14.75], [-0.0, 0.11, 14.97], [2.03, 2.12, 15.18], [2.03, 4.2, 16.43], [-0.0, 5.84, 16.5], [0.0, 3.5, 17.76], [2.03, 2.07, 17.72], [0.0, 0.66, 17.75], [2.03, 4.2, 19.06], [0.0, 5.81, 19.14], [2.03, 1.93, 20.26], [0.0, 3.9, 20.6], [0.0, 0.13, 20.58], [0.0, 2.01, 22.07], [2.03, 3.42, 22.09], [-0.01, 7.65, 6.65], [2.02, 6.26, 6.66], [2.03, 10.85, 6.8], [2.03, 8.46, 7.8], [-0.0, 10.0, 7.85], [2.03, 6.15, 9.14], [-0.0, 8.17, 9.39], [2.03, 10.15, 9.63], [-0.0, 6.29, 10.85], [2.03, 7.9, 10.88], [-0.0, 11.54, 12.14], [2.03, 10.09, 12.16], [0.0, 8.65, 12.19], [0.0, 6.32, 13.44], [2.03, 7.95, 13.51], [2.03, 10.03, 14.75], [2.03, 6.08, 14.97], [0.0, 8.09, 15.18], [-0.0, 10.17, 16.43], [2.03, 11.81, 16.5], [2.03, 9.49, 17.67], [-0.0, 8.0, 17.94], [2.03, 6.5, 17.83], [0.0, 10.2, 19.03], [2.03, 11.75, 19.13], [2.02, 8.26, 20.09], [2.03, 10.64, 21.51], [2.03, 5.71, 21.13], [-0.01, 7.04, 21.34], [0.0, 9.41, 21.42], [-0.0, 1.92, 33.67], [2.03, 3.13, 33.66], [0.0, 4.32, 31.79], [0.0, 1.92, 29.72], [2.03, 3.13, 29.73], [0.0, 4.23, 27.55], [0.0, 1.91, 24.68], [2.03, 3.09, 25.47], [0.0, 4.78, 23.51], [-0.0, 16.24, 33.67], [2.03, 17.45, 33.66], [2.03, 0.74, 31.79], [0.0, 16.24, 29.72], [2.03, 17.45, 29.73], [2.03, 0.8, 27.54], [0.0, 16.22, 25.58], [2.03, 17.51, 25.6], [2.03, 0.1, 23.06], [2.03, 12.66, 33.67], [-0.0, 13.87, 33.66], [2.03, 15.05, 31.79], [2.03, 12.66, 29.72], [0.0, 13.87, 29.73], [2.03, 15.15, 27.74], [2.03, 12.59, 25.76], [0.0, 13.83, 26.0], [2.03, 14.78, 23.91], [-0.0, 9.08, 33.67], [2.03, 10.29, 33.66], [0.0, 11.47, 31.79], [0.0, 9.08, 29.72], [2.03, 10.29, 29.73], [0.0, 11.39, 27.75], [0.0, 9.09, 25.42], [2.04, 10.24, 25.82], [0.0, 11.53, 23.72], [2.03, 5.5, 33.67], [-0.0, 6.71, 33.66], [2.03, 7.9, 31.79], [2.03, 5.5, 29.72], [0.0, 6.71, 29.73], [2.03, 7.9, 27.69], [2.03, 5.55, 25.49], [0.0, 6.76, 25.79], [2.04, 8.06, 23.34]], "relaxed_positions_A": [[2.02, 13.62, 6.65], [-0.01, 12.22, 6.66], [-0.01, 16.81, 6.8], [-0.0, 14.43, 7.8], [2.03, 15.97, 7.85], [-0.0, 12.12, 9.14], [2.03, 14.14, 9.39], [-0.0, 16.11, 9.63], [2.03, 12.26, 10.85], [-0.0, 13.87, 10.88], [2.03, 17.5, 12.14], [0.0, 16.06, 12.16], [2.03, 14.62, 12.19], [2.03, 12.28, 13.44], [0.0, 13.92, 13.51], [0.0, 16.0, 14.75], [0.0, 12.04, 14.97], [2.03, 14.05, 15.18], [2.03, 16.14, 16.43], [0.0, 17.77, 16.5], [-0.0, 15.36, 17.65], [2.03, 13.95, 17.74], [0.0, 12.51, 17.83], [2.03, 16.16, 18.93], [-0.0, 17.8, 19.0], [2.03, 13.88, 20.38], [-0.0, 15.91, 20.43], [-0.0, 12.1, 20.67], [-0.0, 14.14, 21.97], [2.03, 15.93, 21.63], [2.02, 1.69, 6.65], [-0.01, 0.29, 6.66], [-0.01, 4.88, 6.8], [-0.0, 2.49, 7.8], [2.03, 4.04, 7.85], [-0.0, 0.19, 9.14], [2.03, 2.21, 9.39], [-0.0, 4.18, 9.63], [2.03, 0.32, 10.85], [-0.0, 1.93, 10.88], [2.03, 5.57, 12.14], [0.0, 4.13, 12.16], [2.03, 2.68, 12.19], [2.03, 0.35, 13.44], [0.0, 1.99, 13.51], [0.0, 4.07, 14.75], [0.0, 0.11, 14.97], [2.03, 2.12, 15.18], [2.03, 4.2, 16.43], [0.0, 5.84, 16.5], [-0.0, 3.53, 17.76], [2.03, 2.07, 17.71], [-0.0, 0.67, 17.76], [2.03, 4.2, 19.07], [0.0, 5.84, 19.16], [2.03, 1.94, 20.3], [0.0, 3.91, 20.62], [-0.0, 0.14, 20.59], [-0.0, 2.02, 22.12], [2.03, 3.44, 22.12], [-0.01, 7.65, 6.65], [2.02, 6.26, 6.66], [2.03, 10.85, 6.8], [2.03, 8.46, 7.8], [-0.0, 10.0, 7.85], [2.03, 6.15, 9.14], [-0.0, 8.17, 9.39], [2.03, 10.15, 9.63], [-0.0, 6.29, 10.85], [2.03, 7.9, 10.88], [0.0, 11.54, 12.14], [2.03, 10.09, 12.16], [0.0, 8.65, 12.19], [0.0, 6.32, 13.44], [2.03, 7.95, 13.51], [2.03, 10.03, 14.75], [2.03, 6.08, 14.97], [0.0, 8.09, 15.18], [0.0, 10.17, 16.43], [2.03, 11.81, 16.5], [2.03, 9.5, 17.69], [0.0, 8.0, 17.89], [2.03, 6.5, 17.85], [0.0, 10.17, 19.07], [2.03, 11.75, 19.14], [2.03, 8.29, 20.16], [2.03, 10.67, 21.54], [2.03, 5.73, 21.13], [0.0, 7.07, 21.36], [0.0, 9.44, 21.5], [-0.0, 1.92, 33.75], [2.03, 3.13, 33.74], [0.0, 4.32, 31.87], [0.0, 1.93, 29.79], [2.03, 3.13, 29.81], [0.0, 4.3, 27.63], [-0.0, 1.93, 24.72], [2.03, 3.1, 25.52], [0.0, 4.81, 23.54], [-0.0, 16.24, 33.75], [2.03, 17.45, 33.74], [2.03, 0.74, 31.87], [0.0, 16.25, 29.79], [2.03, 17.45, 29.81], [2.03, 0.78, 27.61], [0.0, 16.23, 25.67], [2.03, 17.5, 25.58], [2.03, 0.08, 23.07], [2.03, 12.66, 33.75], [-0.0, 13.87, 33.74], [2.03, 15.06, 31.87], [2.03, 12.67, 29.79], [0.0, 13.87, 29.81], [2.03, 15.13, 27.82], [2.03, 12.6, 25.83], [0.0, 13.84, 26.01], [2.03, 14.75, 23.94], [-0.0, 9.08, 33.75], [2.03, 10.29, 33.74], [0.0, 11.48, 31.87], [0.0, 9.09, 29.79], [2.03, 10.29, 29.81], [0.0, 11.42, 27.84], [0.0, 9.12, 25.51], [2.03, 10.25, 25.9], [0.0, 11.55, 23.78], [2.03, 5.5, 33.75], [-0.0, 6.71, 33.74], [2.03, 7.9, 31.87], [2.03, 5.51, 29.79], [0.0, 6.71, 29.81], [2.03, 7.88, 27.77], [2.03, 5.55, 25.59], [0.0, 6.78, 25.77], [2.03, 8.1, 23.41]], "largest_force_eV_per_A": 0.023}, "notes_on_the_results": {"warnings": ["The joined cell has rearranged, moving an atom of Cu in CuAl by 2.4 Å, and another search could end elsewhere.", "The crystals have begun to react or mix, and the values include that. These atoms have lost at least half of their shortest bonds to their own crystal, and are bonded to the other: 1 Al of CuAl (from Cu to Y).", "Alone, the slab of CuAl has rearranged, moving an atom of Cu by 2.6 Å. Its bare levels are that slab's, and the work is measured against it."]}, "run_times": ["structure search with the learned potential PET-MAD and D3 (135 atoms): 365 s on 16 vCPUs (AMD EPYC).", "r²SCAN+rVV10 relaxation of a slab in our DFT code, 6 runs (90 to 135 atoms): 144 to 1,120 s each on 16 vCPUs (AMD EPYC, Intel Xeon).", "r²SCAN+rVV10 single point of a slab in our DFT code, 6 runs (90 to 135 atoms): 193 to 778 s each on 16 vCPUs (Intel Xeon).", "r²SCAN+rVV10 relaxation of a slab in our DFT code (45 atoms): 194 s on 16 vCPUs (AMD EPYC).", "r²SCAN+rVV10 single point of a slab in our DFT code (45 atoms): 172 s on 16 vCPUs (Intel Xeon)."]}